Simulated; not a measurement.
{"formula": "CaGa2Al", "space_group": "Pnma", "property": "optical response and colour of a metal", "method": {"name": "r²SCAN", "program": "dft", "known_error": "In our tests on 21 metals, its reflectance near 633 nm missed the measured one by 4 percentage points in the median, but by 19 to 28 in copper, TiN and AuAl₂, and in an earlier test by 38 in VN."}, "notes": ["The spectrum is that of independent particles, without local fields or spin–orbit coupling. The free electrons' damping isn't calculated, but taken as 0.1 eV. The transitions between bands are smeared by 0.1 eV, and their lifetimes, which would smooth peaks and dips, are left out.", "A reflectance is a flat surface's at normal incidence, and the colour is that of its mirror reflection in daylight. They and ε are means over polarisations. The film is free-standing and has that mean ε, and the sunlight is AM1.5G. The sphere is far smaller than the wavelength, and a value for a range is a mean over photon energy. The dip is the lowest clear local minimum from 390 to 750 nm, and its place is only rough.", "The lowest plasmon is taken as the first energy at which ε₁ rises through zero with an ε₂ under 2, or under 5 if that zero is sharp. The strongest peak of energy loss can lie far higher. Over 8 eV ε₁ often grazes zero, so the plasmon can be many eV wide, and another zero could have counted. Its energy hasn't been tested against measurement."], "values": {"unscreened_plasma_energy_of_free_electrons_eV": 3.48, "least_unscreened_plasma_energy_over_polarisations_eV": 1.98, "polarisation_of_plasmon_and_onset": "along b", "lowest_plasmon_eV": 13.15, "interband_onset_eV": null, "reflectance_percent": {"450 nm": 57, "550 nm": 54, "633 nm": 51, "650 nm": 51}, "permittivity_at_633_nm": {"ε1": 10, "ε2": 23}, "dip_in_reflectance": {"wavelength_nm": 720, "reflectance_percent": 50}, "interband_ε2": {"0.5 eV": 22, "0.75 eV": 17, "1 eV": 21, "1.25 eV": 26, "1.5 eV": 22, "2 eV": 23, "3 eV": 23, "5 eV": 6.9}, "colour_CIELAB": {"L*": 78, "a*": -2, "b*": -4, "C*": 4}, "sunlight_absorbed_by_an_opaque_piece_percent": 45, "daylight_through_a_10_nm_film_percent": 17, "width_of_hyperbolic_range_eV": 0.19, "absorption_of_a_small_sphere_in_water_um2_per_um3": {"400 to 700 nm": 9.8, "700 to 1350 nm": 4.8}, "mean_interband_ε2_from_800_to_2500_nm": 21}, "structure": {"cell": {"a": 7.34, "b": 4.098, "c": 11.215}, "sites": [["Ca", "4c", 0.1315, 0.25, 0.1391], ["Ga", "4c", 0.0377, 0.25, 0.6602], ["Ga", "4c", 0.1886, 0.25, 0.8576], ["Al", "4c", 0.1414, 0.25, 0.4413]], "relaxed_in": "r²SCAN", "starting_structure": "a calculated one from the Alexandria database"}, "ground_state": {"method": "r²SCAN", "program": "dft", "energy_above_hull_meV_per_atom": 16, "magnetic_order": "none"}, "notes_on_the_results": {"notes": ["The free electrons' plasma energy is 3.48 eV (2.0 along a, 5.3 along b and 2.1 along c). The plasmon is given for light polarised along b, where the crystal conducts best. That polarisation's ε₁ first rises through zero at 1.34 eV, but with an ε₂ of 16 that is too damped to count as a plasmon. The lowest zero that is sharp, or has little loss, is the plasmon at 13.15 eV.", "Up to 8 eV, the mean ε₂ of the transitions between bands has local peaks of 26 at 1.2 eV and 28 at 2.4 eV. For light polarised along b, the ε₂ of the transitions between bands is already over 1 at 0.3 eV, the lowest energy that is looked at, so no onset is given. A clear window, in which it stays under 1 just above the plasmon, is looked for only where the plasmon lies under 5 eV.", "At 633 nm, depending on the polarisation, it reflects 53% along a, 49% along b and 51% along c, a contrast of 4 points.", "The absorption of a small sphere of it in water has no strong, clear peak between 0.5 and 5 eV, but rises to 73 μm² per μm³ by 5 eV. The sphere's plasmon needs ε₁ near −3.5 and a small ε₂.", "From 0.67 eV to 0.86 eV the crystal is hyperbolic: ε₁ is negative for one polarisation and positive for another, and in both larger in size than ε₂. The loss matters least at 0.74 eV, where ε is 22 + 18i along a, −34 + 26i along b and 22 + 17i along c. Its lower end is set by the positive ε₁, and just beyond it ε is 19 + 19i along a. Its upper end is set by the negative ε₁, and just beyond it ε is −20 + 20i along b."]}, "run_times": {"this_property": ["r²SCAN single point with independent-particle optics (16 atoms, 180 k-points, 90-point k-mesh for the optics, 196 bands, k·p interpolation between the k-points): 3.8 min on 4 vCPUs (AMD EPYC)."]}}